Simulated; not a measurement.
{"formula": "SrSbS2F", "space_group": "P-1", "property": "point defect", "of": {"defect": "Sn on Sb's site", "site": ["Sb", "2i", 0.2735, 0.5975, 0.6318]}, "method": {"name": "HSE06 supercell at one k-point, with the atoms held where r²SCAN+rVV10 left them after a search in PBEsol, and corrected for its size", "program": "VASP 6.6.1, with our DFT code for the band gap and the permittivities, and pydefect 0.10.1 for the correction", "known_error": "Twenty donors' levels were 0.13 eV from measured ones on average, but the eight deeper than 0.1 eV were 0.3 off and the worst 1.2; it binds localised holes less deeply than our study in r²SCAN, by up to 2 eV in the widest gaps."}, "notes": ["Charges from +1 to −1 were calculated, in a supercell of 80 atoms whose images lie 11.7 Å apart. There, at one mean-value k-point, away from Γ, VASP relaxed eleven defect structures with PBEsol, and then, with r²SCAN+rVV10, the best at each charge that the defect held. A relaxation stops, often at its first step in the second functional, once it is predicted to gain under 4 meV more in the first or 8 meV in the second, and that gain is counted. One that runs out of steps may have up to 50 meV left. The size correction (after Kumagai and Oba) uses a static permittivity of 10.0 to 14.3 by axis. Of two sites it is on the one that is lowest at a charge of −1, by 0.03 eV in PBEsol. Its other charges were started only there, and on another site its levels may differ.", "VASP then ran HSE06 on four of the defect's structures and on the perfect cell, with the atoms held. Those are the states that were stable in r²SCAN or might become so, and the hybrid hasn't tested any other charge. The valence-band top is the perfect cell's highest level, moved by r²SCAN's step from its k-point to the true top, and the gap of 2.1 eV is HSE06's by our DFT code. These values leave out spin–orbit coupling, which hardly changes the ground state's gap.", "Only the nearest neighbours are listed, so longer bonds may be left out.", "The remaining notes are on the crystal's structure and ground state.", "The gap in r²SCAN+rVV10 is typically 20 to 30% too narrow, by our tests."], "structure": {"cell": {"a": 5.785, "b": 5.857, "c": 13.34, "alpha": 85.58, "beta": 86.12, "gamma": 89.84}, "sites": [["Sr", "2i", 0.2318, 0.4792, 0.106], ["Sr", "2i", 0.2682, 0.0162, 0.8939], ["Sb", "2i", 0.2295, 0.9635, 0.3688], ["Sb", "2i", 0.2735, 0.5975, 0.6318], ["S", "2i", 0.1599, 0.3813, 0.3772], ["S", "2i", 0.2186, 0.9615, 0.1909], ["S", "2i", 0.2809, 0.5278, 0.8093], ["S", "2i", 0.335, 0.0203, 0.6291], ["F", "2i", 0.0001, 0.2489, 0.9993], ["F", "2i", 0.5, 0.2516, 0.9992]], "relaxed_in": "r²SCAN+rVV10", "starting_structure": "a calculated one from the Open Quantum Materials Database"}, "values": {"host_band_gap_eV": 2.06, "stable_charges": [1, -1], "further_charges_may_be_stable": true, "transition_levels": [{"charges": "+1/-1", "above_valence_band_eV": 1.1, "below_conduction_band_eV": 0.95}]}, "ground_state": {"method": "r²SCAN+rVV10", "program": "our DFT code", "energy_above_hull_meV_per_atom": 0, "magnetic_order": "none"}, "notes_on_the_results": {"notes": ["As the Fermi level rises through the gap, the defect's charge goes from +1 to −1. (+1/−1) lies 1.10 eV above the valence-band top and 0.95 eV below the conduction-band bottom. It takes more than one electron at once, but there the charge 0 lies 0.01 eV higher, so near that a negative U isn't shown.", "Counting from the valence-band top, the study from r²SCAN+rVV10's energies, in the same gap, has (+1/0) unsettled at 0.77 eV; (0/−1) at 1.17 eV. That study's energy at a charge of 0 isn't plain r²SCAN's, whose self-interaction tends to spread a carrier. The trapped hole's energy is taken from its orbital, as calculated in the same structure without that carrier.", "At a charge of −1, it has 3 S at 2.45 to 2.71 Å, where Sb had 3 S at 2.38 to 2.52 Å. At a charge of +1, it has 4 S at 2.29 to 2.52 Å, where Sb had 3 S at 2.38 to 2.52 Å, and lies 1.5 Å off the site.", "With self-interaction taken out, the study in r²SCAN traps a hole 1.17 eV from the valence-band top, at a charge of 0. Methods can differ by half an eV or more on such a carrier, even on one structure."]}, "run_times": {"this_property": ["Our DFT code, r²SCAN single point (20 atoms, 24 k-points): 19 s on 4 vCPUs (AMD EPYC).", "Our DFT code, r²SCAN single point (20 atoms, 100 k-points): 16 s on 16 vCPUs (AMD EPYC).", "Our DFT code, r²SCAN single point with band energies, 3 runs (20 atoms, 24 k-points): from 8 s (bands at 15 k-points) to 13 s (bands at 70 k-points) on 16 vCPUs (AMD EPYC), summing to 33 s.", "Our DFT code, HSE06 single point with band energies (20 atoms, 24 k-points, bands at 3 k-points): 2.0 min on 32 vCPUs (Intel Xeon).", "Our DFT code, r²SCAN single point with band energies (20 atoms, 50 k-points, bands at 4 k-points): 13 s on 16 vCPUs (Intel Xeon).", "Our DFT code, r²SCAN DFPT Γ-point phonons, permittivity and Born charges with their ground state (20 atoms, 36 k-points, further k-points of its own for the field's response): 4.0 min on 16 vCPUs (Intel Xeon).", "pydefect, finite-size charge corrections, 21 runs: 1 to 3 s each on 4 vCPUs, summing to 51 s.", "Its runs, timed or not, include those on the perfect crystal, and the semilocal search for the defect's structures."]}}